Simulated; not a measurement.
{"material": "amorphous SiO₂/largely crystalline HfO₂ with an oxide layer of 75% Zr and 25% Hg", "family": "dipole layers between amorphous silica and largely crystalline hafnia", "design": {"dopant": "Zr", "codopant": "Hg", "share": 25}, "added_cations_1e14_per_cm2": {"Hg": 1.81, "Zr": 5.44}, "method": "Learned potentials made this structure. NEP89 quenched the two films, and PET-MAD relaxed them, and then, with every mass set to 25 u, melted the middle of the stack at 5000 K, held it at 3200 K for 4.5 ps, cooled it to 1400 K in 9 ps and then to 100 K, and relaxed it. r²SCAN at 500 eV (PAW, Γ point, dipole correction) then relaxed it for up to 12 steps, towards 0.12 eV/Å. Atoms tagged 0 stayed where the potentials put them, and those tagged 2 moved as one body. The undoped stacks' and crystalline oxides' values were calculated beforehand in the DFT code, with the same PAW files. A threshold shift is the vacuum step of a blank, which is the same stack with a layer of HfO₂, less this stack's.", "check_against_measurements": "This method missed its check: for six elements, differences between mean shifts were 0.32 V off, where 0.25 was allowed and predicting no change gives 0.44. That supports a large change's direction, and not its size. The other quantities are unchecked. No measured shift was compared for Hg. No measured shift was compared for Zr.", "limits": "There is no silicon channel, gate metal or fixed charge, and the layer was put at the interface by hand. The potentials have no explicit long-range electrostatics. PET-MAD's energies favour large dipoles more than r²SCAN's do, so it probably exaggerates differences between layers. The slab's free faces can set its gap. The melt's height is fixed by an assumed volume for each oxide, which the added thickness mostly repeats.", "note": "This is one small glass. Its step scatters from glass to glass by 0.6 to 1.2 V, depending on the layer, so only the mean of many is a prediction. A state's shares are as the DFT code divides it among the atoms, and another division would give other shares.", "zero_of_the_shifts": "The blank only adds HfO₂ to HfO₂, which should shift nothing, yet its vacuum step lies 0.26 ± 0.05 V from that of the stack with no layer, for an unknown cause. So the zero of these shifts is unsure by about that much, and those from the blank were mostly more negative than the measured ones.", "threshold_shift_of_all_cells_V": {"mean": -0.465, "standard_error": 0.078, "cells": 104, "mean_from_the_stack_with_no_layer": -0.166}, "r2SCAN": {"vacuum_step_hafnia_less_silica_eV": -0.824, "slab_gap_eV": 3.392, "highest_filled_state_shares": {"O": 0.9, "Si": 0.01, "Hf": 0.03, "Zr": 0.01, "Hg": 0.05}, "lowest_empty_state_shares": {"O": 0.5, "Si": 0.04, "Hf": 0.01, "Zr": 0.06, "Hg": 0.39}, "threshold_shift_V": -0.594, "largest_force_left_eV_per_angstrom": 0.103, "dopants": {"Hg": {"effective_coordination_number": 2.03, "oxygen_bond_angstrom": 2.006, "share_of_its_oxygens_on_Si": 0.75, "share_of_its_oxygens_on_Hf": 0.25}, "Zr": {"effective_coordination_number": 5.36, "oxygen_bond_angstrom": 2.076, "share_of_its_oxygens_on_Si": 0.47, "share_of_its_oxygens_on_Hf": 0.63}}, "Si_O_Si_bridges": 40, "oxygens_on_one_Si": 16, "O_O_bonds": 0}, "structure_from_the_learned_potentials": {"cell_angstrom": [10.5, 10.5, 29.0], "elements": "O O O O O O Si O O O O O Si Si O O Si O O Si O O Si Si O O O Si O Si Si O O O O O Si O O O Si O O Si Si Si O Si Si Si Si Si O O Si Si O O O O O Si O O Si O O O O O O O Hf O Hf Hf O Hf Hf Hf O Hf O O O O O O O Hf Hf O Hf Hf O O O O Hf O O O Hf O O O O Hf O O O O O Hf O O O Hf Hf Hf O Hf O O O Hf Hf O O O O O O O O O O Hf Hf O O O Hf O Zr O Zr O O O O O Zr Hg O O Hg Zr O O Zr O O Zr O O", "tags": "1101110100001111010000111111010101100110101000101111100111111001100000012111212122221221212121112122112121121112211121111222212211221222212111221111111111111111111111", "positions_angstrom": [[7.748, 0.741, 15.44], [2.983, 0.523, 13.191], [5.738, 10.232, 6.19], [4.739, 6.192, 11.195], [5.054, 6.477, 16.028], [3.52, 0.228, 10.6], [6.43, 6.566, 7.418], [1.314, 5.908, 11.769], [1.25, 0.537, 7.303], [0.655, 1.933, 5.182], [3.642, 8.702, 6.628], [6.142, 5.999, 8.94], [4.833, 5.909, 12.792], [5.203, 6.989, 9.89], [10.048, 1.368, 9.01], [5.194, 9.897, 12.372], [0.728, 7.141, 7.819], [2.306, 2.013, 9.251], [9.621, 7.134, 5.272], [8.644, 1.46, 8.157], [10.139, 5.967, 7.576], [3.02, 0.403, 5.51], [5.47, 7.762, 15.084], [4.177, 2.168, 15.824], [7.698, 9.027, 12.211], [4.452, 3.714, 15.956], [10.054, 7.902, 11.604], [1.754, 5.194, 13.168], [0.461, 9.756, 5.077], [6.421, 9.506, 11.369], [0.999, 1.764, 8.339], [3.392, 5.306, 13.28], [2.16, 6.698, 7.166], [0.782, 7.105, 9.455], [6.123, 4.957, 13.016], [4.944, 6.432, 6.704], [1.363, 0.512, 5.686], [7.616, 2.38, 9.035], [2.602, 2.016, 15.319], [7.773, 0.113, 7.931], [3.732, 1.231, 9.389], [8.379, 9.39, 5.76], [4.997, 7.348, 13.586], [7.14, 9.61, 6.818], [4.124, 10.233, 6.567], [3.674, 7.267, 7.339], [5.01, 2.191, 9.73], [10.28, 2.947, 6.167], [0.128, 6.562, 10.848], [8.894, 8.053, 12.731], [3.59, 10.038, 12.04], [6.564, 1.946, 10.179], [1.384, 3.615, 13.151], [0.056, 8.493, 7.223], [9.87, 8.713, 5.771], [1.903, 0.822, 14.353], [6.772, 0.39, 10.59], [2.766, 8.674, 11.918], [1.661, 4.385, 20.503], [8.339, 6.55, 13.01], [0.909, 5.744, 14.421], [9.252, 5.818, 6.22], [8.962, 2.128, 6.705], [5.984, 8.342, 10.337], [0.118, 2.943, 13.906], [9.746, 4.379, 5.576], [3.961, 7.389, 8.934], [6.796, 8.162, 7.481], [7.65, 5.815, 6.625], [4.055, 0.388, 8.061], [0.745, 3.134, 7.483], [9.227, 3.456, 13.253], [5.18, 6.686, 22.393], [3.11, 2.958, 18.385], [3.524, 0.814, 19.038], [7.176, 5.748, 16.413], [5.179, 2.802, 23.866], [7.11, 8.728, 19.251], [3.43, 4.098, 23.496], [1.295, 2.637, 17.188], [1.68, 2.803, 23.868], [6.931, 9.349, 23.494], [10.43, 0.319, 22.108], [6.93, 2.848, 21.912], [8.938, 9.35, 19.686], [5.182, 8.054, 23.864], [5.18, 10.495, 23.918], [7.354, 6.994, 18.14], [3.428, 2.848, 21.911], [0.727, 6.241, 16.452], [3.43, 9.349, 23.494], [8.632, 1.464, 20.263], [6.928, 4.098, 23.496], [10.304, 4.526, 19.96], [0.897, 9.44, 19.167], [0.119, 2.984, 18.737], [3.43, 0.32, 22.104], [7.078, 1.904, 17.801], [8.678, 6.685, 22.394], [10.433, 8.099, 21.907], [1.889, 7.688, 15.637], [5.994, 4.918, 17.851], [10.43, 9.346, 23.495], [5.562, 4.149, 20.244], [3.431, 5.571, 22.107], [0.003, 5.896, 18.524], [4.968, 1.709, 20.218], [1.68, 6.684, 22.392], [1.615, 10.129, 15.354], [10.473, 3.026, 15.568], [7.088, 7.551, 15.227], [8.68, 8.054, 23.865], [8.68, 10.495, 23.923], [6.924, 2.479, 19.736], [4.412, 1.188, 17.125], [3.722, 5.571, 19.132], [10.431, 2.846, 21.914], [10.39, 0.694, 19.366], [10.32, 7.778, 19.535], [3.504, 3.826, 20.12], [10.459, 8.216, 17.269], [5.181, 1.435, 22.393], [3.431, 8.098, 21.909], [1.68, 5.244, 23.919], [5.18, 5.244, 23.92], [6.805, 5.606, 19.622], [1.68, 1.435, 22.395], [8.681, 2.804, 23.869], [1.919, 0.781, 17.71], [9.912, 1.024, 17.446], [8.676, 5.244, 23.922], [6.928, 5.571, 22.106], [1.589, 7.074, 20.356], [6.934, 8.099, 21.908], [1.68, 8.053, 23.863], [6.932, 0.323, 22.106], [1.681, 10.494, 23.921], [3.38, 7.525, 19.618], [10.429, 4.098, 23.498], [9.176, 6.401, 16.08], [7.669, 9.339, 17.288], [8.693, 6.603, 20.326], [8.682, 1.436, 22.397], [10.428, 5.571, 22.108], [1.85, 9.174, 17.189], [3.42, 9.335, 18.703], [3.901, 5.217, 17.162], [5.264, 1.436, 14.874], [7.766, 3.981, 15.868], [1.919, 4.61, 16.786], [5.446, 7.209, 20.129], [5.065, 9.179, 15.689], [8.131, 4.775, 12.234], [2.058, 8.14, 13.701], [9.49, 8.719, 14.082], [8.182, 4.087, 19.61], [6.095, 2.222, 13.237], [8.547, 2.204, 16.409], [6.937, 2.893, 11.481], [2.513, 7.183, 17.773], [8.873, 8.425, 15.943], [9.399, 5.454, 10.814], [1.804, 1.259, 20.253], [6.201, 0.13, 16.7], [5.847, 10.136, 18.796], [0.502, 1.36, 13.726]]}, "structure_after_r2SCAN": {"cell_angstrom": [10.5, 10.5, 29.0], "elements": "O O O O O O Si O O O O O Si Si O O Si O O Si O O Si Si O O O Si O Si Si O O O O O Si O O O Si O O Si Si Si O Si Si Si Si Si O O Si Si O O O O O Si O O Si O O O O O O O Hf O Hf Hf O Hf Hf Hf O Hf O O O O O O O Hf Hf O Hf Hf O O O O Hf O O O Hf O O O O Hf O O O O O Hf O O O Hf Hf Hf O Hf O O O Hf Hf O O O O O O O O O O Hf Hf O O O Hf O Zr O Zr O O O O O Zr Hg O O Hg Zr O O Zr O O Zr O O", "tags": "1101110100001111010000111111010101100110101000101111100111111001100000012111212122221221212121112122112121121112211121111222212211221222212111221111111111111111111111", "positions_angstrom": [[7.771, 0.716, 15.366], [2.996, 0.512, 13.148], [5.738, 10.232, 6.19], [4.751, 6.172, 11.178], [5.101, 6.42, 15.977], [3.56, 0.224, 10.586], [6.43, 6.566, 7.418], [1.351, 5.897, 11.738], [1.25, 0.537, 7.303], [0.655, 1.933, 5.182], [3.642, 8.702, 6.628], [6.142, 5.999, 8.94], [4.857, 5.878, 12.771], [5.205, 6.988, 9.888], [10.048, 1.367, 9.003], [5.217, 9.874, 12.365], [0.728, 7.141, 7.819], [2.306, 2.008, 9.247], [9.621, 7.134, 5.272], [8.644, 1.46, 8.157], [10.139, 5.967, 7.576], [3.02, 0.403, 5.51], [5.515, 7.717, 15.055], [4.224, 2.125, 15.759], [7.735, 9.035, 12.167], [4.503, 3.672, 15.881], [10.078, 7.885, 11.581], [1.786, 5.164, 13.126], [0.461, 9.756, 5.077], [6.439, 9.504, 11.353], [0.999, 1.764, 8.339], [3.42, 5.273, 13.249], [2.16, 6.698, 7.166], [0.797, 7.109, 9.444], [6.147, 4.926, 12.987], [4.944, 6.432, 6.704], [1.363, 0.512, 5.686], [7.613, 2.385, 9.016], [2.636, 1.989, 15.279], [7.773, 0.113, 7.931], [3.738, 1.237, 9.385], [8.379, 9.39, 5.76], [5.033, 7.318, 13.556], [7.14, 9.61, 6.818], [4.124, 10.233, 6.567], [3.674, 7.267, 7.339], [5.012, 2.208, 9.711], [10.28, 2.947, 6.167], [0.154, 6.548, 10.834], [8.911, 8.042, 12.698], [3.621, 10.022, 12.019], [6.563, 1.951, 10.163], [1.42, 3.582, 13.084], [0.056, 8.493, 7.223], [9.87, 8.713, 5.771], [1.926, 0.796, 14.318], [6.765, 0.394, 10.569], [2.805, 8.654, 11.876], [1.77, 4.407, 20.492], [8.338, 6.54, 12.954], [0.938, 5.695, 14.381], [9.252, 5.818, 6.22], [8.962, 2.128, 6.705], [5.995, 8.336, 10.323], [0.155, 2.928, 13.86], [9.746, 4.379, 5.576], [3.961, 7.389, 8.934], [6.796, 8.162, 7.481], [7.65, 5.815, 6.625], [4.055, 0.388, 8.061], [0.745, 3.134, 7.483], [9.261, 3.429, 13.204], [5.273, 6.692, 22.335], [3.193, 2.959, 18.326], [3.603, 0.798, 18.989], [7.218, 5.696, 16.355], [5.272, 2.808, 23.809], [7.182, 8.712, 19.19], [3.522, 4.104, 23.439], [1.36, 2.619, 17.134], [1.773, 2.809, 23.811], [7.024, 9.355, 23.436], [10.523, 0.325, 22.05], [7.022, 2.854, 21.854], [9.001, 9.338, 19.626], [5.275, 8.06, 23.806], [5.272, 10.5, 23.861], [7.435, 6.964, 18.07], [3.521, 2.853, 21.854], [0.77, 6.203, 16.407], [3.523, 9.355, 23.436], [8.717, 1.471, 20.203], [7.02, 4.104, 23.438], [10.418, 4.493, 19.933], [0.944, 9.44, 19.087], [0.26, 2.952, 18.744], [3.523, 0.326, 22.047], [7.147, 1.871, 17.74], [8.771, 6.69, 22.336], [10.526, 8.105, 21.85], [1.909, 7.658, 15.579], [6.056, 4.879, 17.808], [10.523, 9.352, 23.438], [5.65, 4.157, 20.209], [3.524, 5.577, 22.049], [0.097, 5.868, 18.499], [5.061, 1.701, 20.149], [1.772, 6.69, 22.334], [1.666, 10.097, 15.314], [10.521, 3.036, 15.517], [7.132, 7.506, 15.182], [8.773, 8.059, 23.807], [8.772, 10.501, 23.866], [7.014, 2.48, 19.67], [4.466, 1.164, 17.066], [3.792, 5.557, 19.076], [10.524, 2.852, 21.856], [10.478, 0.707, 19.306], [10.392, 7.768, 19.482], [3.599, 3.816, 20.063], [10.51, 8.176, 17.228], [5.274, 1.441, 22.336], [3.524, 8.104, 21.852], [1.772, 5.25, 23.862], [5.272, 5.25, 23.863], [6.899, 5.598, 19.572], [1.773, 1.44, 22.338], [8.774, 2.81, 23.811], [1.978, 0.771, 17.674], [9.982, 1.071, 17.388], [8.769, 5.25, 23.865], [7.021, 5.576, 22.049], [1.679, 7.098, 20.297], [7.026, 8.105, 21.851], [1.772, 8.059, 23.805], [7.025, 0.328, 22.048], [1.774, 10.5, 23.864], [3.463, 7.512, 19.558], [10.522, 4.104, 23.44], [9.221, 6.339, 16.042], [7.733, 9.329, 17.226], [8.761, 6.616, 20.271], [8.775, 1.442, 22.339], [10.52, 5.577, 22.051], [1.91, 9.144, 17.146], [3.465, 9.326, 18.67], [3.959, 5.157, 17.118], [5.285, 1.378, 14.796], [7.784, 3.932, 15.776], [1.974, 4.592, 16.754], [5.537, 7.201, 20.072], [5.111, 9.129, 15.671], [8.164, 4.758, 12.19], [2.141, 8.104, 13.666], [9.512, 8.687, 14.054], [8.273, 4.083, 19.53], [6.119, 2.252, 13.212], [8.588, 2.171, 16.321], [6.959, 2.898, 11.451], [2.586, 7.183, 17.718], [8.915, 8.362, 15.914], [9.439, 5.433, 10.783], [1.905, 1.241, 20.205], [6.251, 0.102, 16.644], [5.9, 10.098, 18.73], [0.525, 1.34, 13.704]]}, "run_times": ["melt and quench of 2 cells with the learned potential PET-MAD, 64 runs (166 atoms): 2,075 to 6,027 s each on 4 vCPUs (AMD EPYC, Intel Xeon).", "r²SCAN relaxation, 120 runs (166 atoms): 161 to 1,134 s each on 16 vCPUs (AMD EPYC, Intel Xeon).", "HSE06 single point, 3 runs (166 atoms): 475 to 554 s each on 16 vCPUs (AMD EPYC)."]}